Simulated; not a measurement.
{"formula": "Ta4Ga2CN", "space_group": "P-3m1", "property": "relaxed structure and formation energy", "method": {"name": "r²SCAN", "program": "dft", "known_error": "On alloys and other crystals with few anions or none in our tests, it missed measured formation enthalpies by 0.05 eV per atom and volumes by 1.5% on average. Its competing phases and elements may have used any of our builds. Put on one zero, their energies agreed within 0.13 meV per atom in nine of ten, but about one magnetic run in fifty ended in another state."}, "notes": ["A learned potential took the relaxation's first steps, and DFT finished it. No distortion of lower symmetry was looked for, except any that an order of spins or orbitals brings, so the crystal may be unstable against one.", "The values with spin–orbit coupling rest on a further run, with no atom moved. All the others leave it out.", "The hull is built from a list of measured and predicted phases of these elements, in the same method. Most of those were relaxed by a learned potential and then loosely by DFT, which in a few left the potential's cell as it was.", "In our tests the cohesive energies of 22 transition metals missed by 0.4 eV per atom on average, and a compound carries its elements' errors in proportion.", "The states at the Fermi level are averaged over about 0.1 eV.", "A label such as Ta1 counts that element's sites, in the structure's order.", "The formation energy is relative to bcc Ta, α-Ga, graphite and N₂ molecules.", "Our list of phases has no other structure of this formula, so none was compared."], "structure": {"cell": {"a": 3.025, "c": 14.012}, "sites": [["Ta", "2d", "1/3", "2/3", 0.0905], ["Ta", "2d", "1/3", "2/3", 0.4029], ["Ga", "2d", "1/3", "2/3", 0.7526], ["C", "1a", 0, 0, 0], ["N", "1b", 0, 0, 0.5]], "relaxed_in": "r²SCAN", "before_relaxation": {"source": "a calculated one from the Open Quantum Materials Database", "space_group": "P-3m1", "cell": {"a": 3.043, "c": 14.06}, "sites": [["Ta", "2d", "1/3", "2/3", 0.0908], ["Ta", "2d", "1/3", "2/3", 0.4034], ["Ga", "2d", "1/3", "2/3", 0.7522], ["C", "1a", 0, 0, 0], ["N", "1b", 0, 0, 0.5]]}}, "values": {"formation_energy_eV_per_atom": -0.624, "energy_above_hull_meV_per_atom": 89, "cohesive_energy_eV_per_atom": 6.86, "band_gap_eV": 0.0, "states_at_fermi_level_per_eV_per_atom": 0.28, "unenhanced_sommerfeld_coefficient_mJ_per_K2_per_mol_of_atoms": 0.66, "density_g_per_cm3": 13.29, "volume_Å3_per_atom": 13.88, "magnetic_order": "none", "formation_energy_with_spin_orbit_eV_per_atom": -0.622, "band_gap_with_spin_orbit_eV": 0.0, "states_at_fermi_level_with_spin_orbit_per_eV_per_atom": 0.31, "dimensions_of_bonding": 3, "is_polar": false, "nearest_neighbours_Å": {"Ta–C": 2.16, "Ta–N": 2.21, "Ta–Ga": 2.79}, "neighbours": {"Ta1": "3 C at 2.16 Å, 3 Ga at 2.81 Å and 9 Ta (6 at 3.03 and 3 at 3.08 Å)", "Ta2": "3 N at 2.21 Å, 3 Ga at 2.79 Å and 9 Ta (6 at 3.03 and 3 at 3.23 Å)", "Ga": "6 Ta (3 at 2.79 and 3 at 2.81 Å) and 6 Ga at 3.03 Å [anticuboctahedron]", "C": "6 Ta at 2.16 Å [CTa₆ octahedron]", "N": "6 Ta at 2.21 Å [NTa₆ octahedron, angles 86 to 94°]"}, "lowest_mixture_of_other_formulas": [{"formula": "Ta2GaC", "space_group": "P6_3/mmc", "share_of_atoms": 0.362, "formation_energy_eV_per_atom": -0.577, "structure_is_from": "the Materials Project"}, {"formula": "Ta5Ga3C", "space_group": "P6_3/mcm", "share_of_atoms": 0.31, "formation_energy_eV_per_atom": -0.471, "structure_is_from": "our own calculations"}, {"formula": "TaN", "space_group": "P-62m", "share_of_atoms": 0.25, "formation_energy_eV_per_atom": -1.359, "structure_is_from": "the Materials Project"}, {"formula": "Ta5Ga13", "space_group": "Cmmm", "share_of_atoms": 0.078, "formation_energy_eV_per_atom": -0.232, "structure_is_by_analogy": true}], "energy_above_that_mixture_meV_per_atom": 89}, "notes_on_the_results": {"notes": ["Through its 3 C, Ta1 shares edges with 3 Ta, and corners with 9 Ta (Ta–C–Ta 89 to 180°). Through its 3 N, Ta2 shares edges with 3 Ta, and corners with 9 Ta (Ta–N–Ta 86 to 180°). That count leaves out Ga.", "No lower state came from starting with parallel spins."]}, "run_times": {"relaxation_and_ground_state": ["The learned potential PET-MAD, first guess at the structure, which DFT may not use (8 atoms): 14 s on 4 vCPUs (AMD EPYC).", "r²SCAN single point, 5 runs (8 atoms): from 5 s (128 k-points, spin-polarised) to 13 s (972 k-points) on 4 vCPUs (AMD EPYC), summing to 45 s.", "r²SCAN relaxation (8 atoms, 432 k-points, 5 steps): 7 s on 16 vCPUs (AMD EPYC).", "r²SCAN single point with band energies (8 atoms, 441 k-points, bands at 230 k-points): 9 s on 16 vCPUs (AMD EPYC).", "r²SCAN single point with density of states (8 atoms, 200 k-points, 1,600-point k-mesh for the density of states): 17 s on 4 vCPUs (AMD EPYC).", "r²SCAN+SOC single point with density of states (8 atoms, 200 k-points, 1,600-point k-mesh for the density of states): 15 s on 16 vCPUs (AMD EPYC).", "Together these used 13 vCPU-minutes."]}}